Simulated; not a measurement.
{"reaction": "[Cd(C₆H₆O₇)(H₂O)₃] + 2 H₂O ⇌ [Cd(C₆H₅O₇)(H₂O)₅]⁻ + H⁺", "what": "Loss of a proton from Cd(II) with 1 × citrate, at a net charge of 0", "ligand": {"name": "citrate", "as_a_neutral_molecule": "C₆H₈O₇", "SMILES_without_its_movable_protons,_and_with_its_donors_numbered": "[O-:1]C(CC([O-:4])=[O:5])(CC([O-:6])=[O:7])C([O-:2])=[O:3]"}, "about": "An equilibrium in water at 25 °C and infinite dilution, of the sort that decides what wet etches, cleans and polishes dissolve and keep in solution. A complex here has one central atom, and is given in its lowest form found, with whatever number of bound waters that has. Ions and ligands are crossed to fill series, so many of these species would really precipitate, polymerise or react further, or form too slowly to be seen, and none of that is considered.", "series": ["Loss of a proton from M(II) with 1 × citrate, at a net charge of 0", "Loss of a proton from Cd(II) with 1 × L, at a net charge of 0", "Loss of a proton from Cd(II) with n × citrate, at a net charge of +3 − 3n", "Loss of a proton from Cd(II) with 1 × citrate, at a net charge of q"], "method": {"solvent": "There are two models of the water, both inside a continuum. The fuller one gives each solute 12 explicit outer waters, beyond any that are bound to its centre. The other has no outer waters. The continuum has no hydrogen bonds, and hydrates small or highly charged ions too weakly, so without outer waters a reaction that neutralises charge is often too favourable by many powers of ten.", "structures": "The learned potential OrbMol-v2, with a cheap continuum and corrections from DFT, searched the number of bound waters, the donors, the protons' places, the shape and the conformation. The lowest forms were then relaxed in B3LYP-D4 by PySCF, in C-PCM water with SMD's radii, with def2-SVP on H to F, def2-TZVP on heavier atoms (less the main groups' f functions), and diffuse functions on N, chalcogens and halogens. They were ranked by their free energy in ωB97M-V, the main method, less 8 kJ/mol for each bound water, which is our estimate of its gain from outer waters. The lowest was given outer waters, as were any close second and any likely form with one or two more bound waters, which may last only among outer ones. The lowest of those was then taken, by that method and the potential's vibrations, or by DFT's own where those were in doubt. It's used in every method. The model with no outer waters uses the form from which that cluster was begun, which needn't be its own lowest. Except under its clusters, a species is described below as it is with no outer waters.", "outer_waters": "The learned potential searched about 250 arrangements of the outer waters on that form, and B3LYP-D4 relaxed the whole of the likeliest cluster in which the solute keeps its protons and ligands. Its vibrations are from one-sided differences of DFT's forces, less the potential's estimate of their anharmonic error. A solute X has the chemical potential of X(H₂O)₁₂, less that of (H₂O)₁₂ at a twelfth of the liquid's concentration. One minimum so stands for the liquid's many arrangements. Bound waters may come off as it relaxes, which leaves more than 12 outer ones, and those further ones are subtracted at water's own chemical potential. The solute's conformation isn't searched again among the waters, so it may keep an inner hydrogen bond that they would really open. A free ligand, or an ion with only water's ligands, usually has the mean of two or three independent searches. Any CCSD(T) value with outer waters is ωB97M-V's, plus what CCSD(T) changes in the reaction without them, in which each proton is for this counted as H₃O⁺ less H₂O. There is none if a species has another form among the waters.", "free_energies": "All methods share the terms for nuclear motion: a rigid rotor with B3LYP-D4's unscaled harmonic vibrations, from differences of its forces, with Grimme's free-rotor entropy for modes under about 100 cm⁻¹. Small imaginary wavenumbers, which waters' nearly free turns often give, count as real. The terms include the spin's multiplicity and the symmetry number, which for a complex and its clusters is that of its donors on the nearest ideal polyhedron, halved if it's chiral and its ligand isn't. A linear complex has the whole molecule's, if that is larger. Other forms, conformers and orbital degeneracy aren't counted. Solutes are at 1 mol/L, and water is the pure liquid.", "energies": "Final energies are single points by PySCF, in the def2-TZVPD basis with density fitting, in SMD's continuum of water at 25 °C, with SMD18's radii for Br and I and at least 2 Å for each metal. Elements past Kr have def2's scalar-relativistic core potentials, and there is no other relativity, no spin–orbit coupling and no counterpoise correction. The second continuum is C-PCM, with 1.2 times the van der Waals radii (1.32 Å for H, and at least 2.4 Å for metals) and no surface tensions. The values in a vacuum are on the same structures. There most ions with two or more negative charges don't bind their last electrons, which only the basis holds in.", "water": "With outer waters, a water molecule's chemical potential is the step from (H₂O)₁₂ to (H₂O)₁₃, by the means of about 16 searches of each. Without them, it's that of one molecule in the continuum, at 55.34 mol/L.", "protons": "With outer waters, the proton's chemical potential is calculated, as the step from (H₂O)₁₂ to H⁺(H₂O)₁₂. Without them it isn't calculated: its hydration free energy is −1112.5 kJ/mol, which Tissandier and colleagues derived from measurements (as given by Kelly, Cramer and Truhlar, J. Phys. Chem. B 111, 408).", "properties": "Charges, spins and Wiberg's bond orders are of ωB97M-V's orbitals in SMD, in intrinsic atomic orbitals that are built on the free atoms' Hartree–Fock orbitals. The frontier levels are that calculation's too, where the lowest empty one is often a diffuse state, and the dipole is about the centre of mass.", "tests": "Of 464 species that were searched again with twice the starts, 13 came out over 14 kJ/mol lower with outer waters, which is 2.5 powers of ten in a constant, and 13 as much higher. The largest fall was 25 kJ/mol. Of 925 searches of outer waters on ions that had several, 1 ended over 25 kJ/mol above their middle one, or the lower of two. Such a stray is left out, but wouldn't be noticed in a complex with a ligand, which nearly always has only one. In 189 reactions with no outer waters, ωB97M-V/def2-QZVPPD was 2.9 kJ/mol from the main method on average (4.2% of their free energies' mean size). In 189 reactions with no outer waters, ωB97M-V by Psi4 was 0.9 kJ/mol from the main method on average (1.3% of their free energies' mean size).", "runs": "The runs below include those on rival forms, whose warnings needn't apply to the forms that are used."}, "results": [{"model": "with 12 outer waters", "equation": "[Cd(C₆H₆O₇)(H₂O)₃] + 2 H₂O ⇌ [Cd(C₆H₅O₇)(H₂O)₅]⁻ + H⁺", "known_error": "Against 183 pKa values of complexes and oxoacids that were measured, or follow from measured constants, ωB97M-V's values with 12 outer waters were 1.6 powers of ten off on average (26% of their mean size), with a mean error of −0.3. The other methods' average misses were: PBE0-D3(BJ) 2.2, r²SCAN-D4 2.6, CCSD(T) 2.1 (on 81). Between like-charged cases that differ only in the ion or the ligand, the 1548 changes were off by 55% of their measured mean size, and 90% of the 1221 of a power of ten or more had the right sign. Within one oxidation state, the 563 changes were off by 80% of their measured mean size, and 85% of the 362 of a power of ten or more had the right sign. The check of ωB97M-V, whose marks were 2 powers of ten, 50% and 85%, was missed. For the 50 with this case's charges, the mean error was −1.0, with a standard deviation of 2.2. For the 7 with this ion, the mean error was −0.4, with a standard deviation of 1.8. For the 13 with this ligand, the mean error was −0.9, with a standard deviation of 1.4.", "scatter": "Independent searches of one solute's outer waters scatter by about 6 kJ/mol, which here is a standard deviation of about 1.4 in the value.", "pKa": {"ωB97M-V": 1.5, "PBE0-D3(BJ)": 4.6, "r²SCAN-D4": 1.3}, "agreement": "The 3 methods agree in sign, and span 3.3, or 220% of ωB97M-V's value. They share the structures and the model of the water, whose errors aren't in that spread."}, {"model": "with no outer waters", "equation": "[Cd(C₆H₆O₇)(H₂O)₃] + 2 H₂O ⇌ [Cd(C₆H₅O₇)(H₂O)₅]⁻ + H⁺", "known_error": "Against 184 pKa values of complexes and oxoacids that were measured, or follow from measured constants, ωB97M-V's values with no outer waters were 3.7 powers of ten off on average (61% of their mean size), with a mean error of −1.6. The other methods' average misses were: PBE0-D3(BJ) 3.7, r²SCAN-D4 3.6, LC-ωPBE-D3(BJ) 3.8, CCSD(T) 4.3 (on 98). Between like-charged cases that differ only in the ion or the ligand, the 1583 changes were off by 91% of their measured mean size, and 87% of the 1256 of a power of ten or more had the right sign. Within one oxidation state, the 564 changes were off by 118% of their measured mean size, and 85% of the 363 of a power of ten or more had the right sign. The check of ωB97M-V, whose marks were 2 powers of ten, 50% and 85%, was missed. For the 51 with this case's charges, the mean error was −1.4, with a standard deviation of 3.9. For the 7 with this ion, the mean error was +0.0, with a standard deviation of 1.5. For the 13 with this ligand, the mean error was −1.4, with a standard deviation of 2.1.", "pKa": {"ωB97M-V": 5.7, "PBE0-D3(BJ)": 9.3, "r²SCAN-D4": 6.0, "LC-ωPBE-D3(BJ)": 10.7}, "agreement": "The 4 methods agree in sign, and span 5.0, or 88% of ωB97M-V's value. They share the structures and the model of the water, whose errors aren't in that spread.", "in_another_continuum": {"ωB97M-V in C-PCM": 6.0}}], "free_energy's_parts_kJ_per_mol": {"ωB97M-V energy in a vacuum": 1200.4, "ωB97M-V SMD solvation": -78.9, "the protons' cited hydration": -1112.5, "B3LYP-D4 nuclear motion, with spin and symmetry": 23.4, "total with no outer waters": 32.3, "ωB97M-V change to the model with outer waters": -23.7, "total with 12 outer waters": 8.7}, "species": [{"species": "[Cd(C₆H₆O₇)(H₂O)₃]", "spin": "singlet", "coordination_number": 6, "shape": "distorted octahedral", "opposite_each_other": ["H₂O and alcohol OH of C₆H₆O₇", "H₂O and carboxyl O (like atom 2) of C₆H₆O₇", "H₂O and carboxyl O (like atom 4) of C₆H₆O₇"], "bonds_to_the_centre": [{"donor": "carboxyl O (like atom 4) of C₆H₆O₇", "B3LYP-D4_lengths_Å": [2.254], "ωB97M-V_bond_orders": [0.13]}, {"donor": "carboxyl O (like atom 2) of C₆H₆O₇", "B3LYP-D4_lengths_Å": [2.301], "ωB97M-V_bond_orders": [0.11]}, {"donor": "alcohol OH of C₆H₆O₇", "B3LYP-D4_lengths_Å": [2.372], "ωB97M-V_bond_orders": [0.08]}, {"donor": "H₂O", "B3LYP-D4_lengths_Å": [2.323, 2.335, 2.337], "ωB97M-V_bond_orders": [0.11, 0.11, 0.11]}], "ωB97M-V_charges_e": {"Cd": 1.59, "C₆H₆O₇": -1.79, "H₂O, on average": 0.07}, "the_ligands'_movable_protons_are_on": {"alcohol O, bound to the centre": 1, "carboxyl O (like atom 4)": 1}, "most_positive_proton": {"on": "O", "ωB97M-V_charge_e": 0.435, "B3LYP-D4_bond_length_Å": 0.972}, "ωB97M-V_levels_eV": {"highest filled": -9.926, "lowest empty": 0.412}, "ωB97M-V_dipole_D": 30.56, "ωB97M-V_SMD_solvation_energy_kJ_per_mol": -340.6, "B3LYP-D4_zero_point_energy_kJ_per_mol": 527.3, "symmetry_number": 0.5, "searched": {"relaxations by the learned potential": 308, "constitutions ranked by DFT": 32, "forms that DFT began to relax": 9}, "other_forms": [{"form": "[Cd(C₆H₆O₇)(H₂O)₅]", "spin": "singlet", "shape": "octahedral", "donors": {"carboxyl O (like atom 4) of C₆H₆O₇": 1, "H₂O": 5}, "the_ligands'_movable_protons_are_on": {"alcohol O": 1, "carboxyl O (like atom 4)": 1}, "free_energy_above_it_with_no_outer_waters_kJ_per_mol": {"ωB97M-V": 18.1, "PBE0-D3(BJ)": 20.2, "r²SCAN-D4": 12.1, "LC-ωPBE-D3(BJ)": 29.5}}, {"form": "[Cd(C₆H₆O₇)(H₂O)₄]", "spin": "singlet", "shape": "octahedral", "donors": {"carboxyl O (like atom 4) of C₆H₆O₇": 2, "H₂O": 4}, "the_ligands'_movable_protons_are_on": {"alcohol O": 1, "carboxyl O (like atom 2)": 1}, "free_energy_above_it_with_no_outer_waters_kJ_per_mol": {"ωB97M-V": 17.8, "PBE0-D3(BJ)": 18.5, "r²SCAN-D4": 11.3, "LC-ωPBE-D3(BJ)": 26.3}}], "B3LYP-D4_harmonic_wavenumbers_cm⁻¹": "27i 14 26 40 46 56 57 63 74 80 86 91 104 118 131 144 158 221 242 248 264 273 296 314 340 360 402 404 407 413 426 485 509 511 514 521 542 574 631 681 712 740 821 850 888 926 940 965 1056 1062 1101 1138 1209 1244 1324 1335 1343 1365 1383 1413 1426 1462 1512 1573 1573 1578 1579 1602 1735 2572 3048 3062 3124 3138 3747 3749 3750 3751 3824 3826 3826", "B3LYP-D4_atoms_Å": "Cd 0.000 0.000 0.000; O -1.541 1.437 1.088; C -2.029 2.401 0.142; C -3.095 1.779 -0.781; C -2.765 0.558 -1.654; O -1.699 -0.120 -1.476; O -3.618 0.268 -2.520; C -2.643 3.553 0.984; C -3.517 4.596 0.302; O -3.068 5.161 -0.799; O -4.589 4.939 0.786; C -0.796 2.884 -0.675; O 0.251 2.185 -0.678; O -0.919 3.960 -1.316; H -3.481 2.553 -1.459; H -3.946 1.480 -0.145; H -1.826 4.094 1.490; H -3.262 3.089 1.762; O -0.575 -2.082 0.887; O 1.611 -0.902 -1.411; O 1.538 0.228 1.744; H -2.290 0.992 1.518; H -2.173 4.731 -1.078; H -1.480 -2.333 0.637; H -0.571 -2.086 1.858; H 2.435 -0.387 -1.411; H 1.873 -1.798 -1.143; H 1.814 -0.623 2.122; H 1.166 0.728 2.491", "forms_compared_with_outer_waters": {"about": "Each is from its own search, and as DFT left it. Their free energies are by ωB97M-V and the learned potential's vibrations, and are unsure by about 10 kJ/mol. ", "forms": [{"form": "[Cd(C₆H₆O₇)(H₂O)₃]", "spin": "singlet", "shape": "octahedral", "donors": {"alcohol OH of C₆H₆O₇": 1, "carboxyl O (like atom 4) of C₆H₆O₇": 1, "carboxyl O (like atom 2) of C₆H₆O₇": 1, "H₂O": 3}, "the_ligands'_movable_protons_are_on": {"alcohol O, bound to the centre": 1, "carboxyl O (like atom 4)": 1}, "free_energy_kJ_per_mol": 0}, {"form": "[Cd(C₆H₆O₇)(H₂O)₅]", "spin": "singlet", "shape": "octahedral", "donors": {"carboxyl O (like atom 4) of C₆H₆O₇": 1, "H₂O": 5}, "the_ligands'_movable_protons_are_on": {"alcohol O": 1, "carboxyl O (like atom 4)": 1}, "free_energy_kJ_per_mol": 12}, {"form": "[Cd(C₆H₆O₇)(H₂O)₆]", "spin": "singlet", "shape": "capped octahedral", "donors": {"carboxyl O (like atom 4) of C₆H₆O₇": 1, "H₂O": 6}, "the_ligands'_movable_protons_are_on": {"alcohol O": 1, "carboxyl O (like atom 4)": 1}, "free_energy_kJ_per_mol": 29}]}, "its_clusters_with_outer_waters": [{"hydrogen_bonds_given_to_the_outer_waters": 7, "hydrogen_bonds_taken_from_them": 6, "ωB97M-V_charge_on_them_e": 0.16, "B3LYP-D4_bonds_to_the_centre_Å": {"carboxyl O (like atom 4) of C₆H₆O₇": [2.298], "carboxyl O (like atom 2) of C₆H₆O₇": [2.318], "alcohol OH of C₆H₆O₇": [2.383], "H₂O": [2.284, 2.318, 2.352]}, "ωB97M-V_chemical_potential_less_that_with_no_outer_waters_kJ_per_mol": -27.0}], "the_first_cluster's_B3LYP-D4_atoms_Å": "Cd 0.000 0.000 0.000; O -1.552 1.098 1.437; C -2.177 2.184 0.756; C -3.325 1.676 -0.140; C -3.067 0.516 -1.106; O -1.908 0.032 -1.279; O -4.084 0.087 -1.713; C -2.726 3.129 1.860; C -3.731 4.206 1.486; O -3.471 4.978 0.457; O -4.746 4.382 2.158; C -1.095 2.893 -0.102; O -0.017 2.290 -0.357; O -1.357 4.048 -0.526; H -3.714 2.508 -0.745; H -4.155 1.362 0.512; H -1.877 3.634 2.349; H -3.211 2.496 2.613; O -0.421 -2.057 0.982; O 1.288 -0.911 -1.651; O 1.837 0.362 1.423; H -2.240 0.458 1.801; H -2.600 4.670 -0.005; H -1.359 -2.360 0.866; H -0.258 -1.968 1.959; H 2.047 -0.298 -1.869; H 1.670 -1.733 -1.271; H 2.249 -0.495 1.703; H 1.418 0.726 2.245; O -3.008 -2.783 0.696; H -3.252 -3.650 1.052; H -3.364 -2.756 -0.234; O -3.299 -0.626 2.374; H -3.262 -1.420 1.787; H -3.013 -0.941 3.245; O 2.817 -2.052 2.213; H 3.757 -2.166 2.418; H 2.637 -2.586 1.403; O 3.162 0.908 -2.241; H 3.521 1.197 -1.368; H 2.546 1.638 -2.492; O 1.276 2.872 -2.707; H 1.633 3.773 -2.685; H 0.804 2.763 -1.846; O -6.441 6.495 1.470; H -7.165 6.450 2.112; H -5.847 5.748 1.712; O 0.334 -1.708 3.559; H 0.295 -0.732 3.671; H 1.263 -1.885 3.303; O 3.887 1.777 0.285; H 4.710 1.425 0.655; H 3.165 1.298 0.763; O 0.275 1.102 3.488; H 0.358 1.885 4.082; H -0.458 1.293 2.862; O -3.891 -2.597 -1.848; H -4.787 -2.947 -1.967; H -3.986 -1.608 -1.910; O 1.826 -3.149 -0.087; H 0.922 -2.962 0.269; H 1.828 -4.080 -0.354; O 0.498 3.327 5.101; H 1.364 3.756 5.007; H 0.425 3.136 6.050"}, {"species": "[Cd(C₆H₅O₇)(H₂O)₅]⁻", "spin": "singlet", "coordination_number": 7, "shape": "capped trigonal prismatic", "opposite_each_other": ["H₂O and H₂O", "H₂O and carboxyl O (like atom 2) of C₆H₅O₇"], "bonds_to_the_centre": [{"donor": "carboxyl O (like atom 2) of C₆H₅O₇", "B3LYP-D4_lengths_Å": [2.294], "ωB97M-V_bond_orders": [0.12]}, {"donor": "alcohol OH of C₆H₅O₇", "B3LYP-D4_lengths_Å": [2.453], "ωB97M-V_bond_orders": [0.08]}, {"donor": "H₂O", "B3LYP-D4_lengths_Å": [2.385, 2.389, 2.402, 2.407, 2.456], "ωB97M-V_bond_orders": [0.09, 0.1, 0.1, 0.09, 0.07]}], "ωB97M-V_charges_e": {"Cd": 1.59, "C₆H₅O₇": -2.65, "H₂O, on average": 0.01}, "the_ligands'_movable_protons_are_on": {"alcohol O, bound to the centre": 1}, "most_positive_proton": {"on": "O", "ωB97M-V_charge_e": 0.427, "B3LYP-D4_bond_length_Å": 0.971}, "ωB97M-V_levels_eV": {"highest filled": -9.525, "lowest empty": 0.532}, "ωB97M-V_dipole_D": 24.45, "ωB97M-V_SMD_solvation_energy_kJ_per_mol": -481.1, "B3LYP-D4_zero_point_energy_kJ_per_mol": 628.8, "symmetry_number": 0.5, "searched": {"relaxations by the learned potential": 924, "constitutions ranked by DFT": 96, "forms that DFT began to relax": 24}, "other_forms": [{"form": "[Cd(C₆H₅O₇)(H₂O)₃]⁻", "spin": "singlet", "shape": "octahedral", "donors": {"alcohol OH of C₆H₅O₇": 1, "carboxyl O (like atom 4) of C₆H₅O₇": 1, "carboxyl O (like atom 2) of C₆H₅O₇": 1, "H₂O": 3}, "the_ligands'_movable_protons_are_on": {"alcohol O, bound to the centre": 1}, "free_energy_above_it_with_no_outer_waters_kJ_per_mol": {"ωB97M-V": -12.5, "PBE0-D3(BJ)": -16.0, "r²SCAN-D4": -4.3, "LC-ωPBE-D3(BJ)": -25.4}}, {"form": "[Cd(C₆H₅O₇)(H₂O)₄]⁻", "spin": "singlet", "shape": "capped octahedral", "donors": {"alcohol OH of C₆H₅O₇": 1, "carboxyl O (like atom 4) of C₆H₅O₇": 1, "carboxyl O (like atom 2) of C₆H₅O₇": 1, "H₂O": 4}, "the_ligands'_movable_protons_are_on": {"alcohol O, bound to the centre": 1}, "free_energy_above_it_with_no_outer_waters_kJ_per_mol": {"ωB97M-V": -1.2, "PBE0-D3(BJ)": -1.1, "r²SCAN-D4": 3.1, "LC-ωPBE-D3(BJ)": -6.3}}], "B3LYP-D4_harmonic_wavenumbers_cm⁻¹": "55i 28 38 50 61 71 77 79 87 97 105 109 112 117 120 134 140 162 172 184 197 205 224 228 241 251 256 275 306 313 327 350 375 380 386 409 415 438 470 474 483 507 511 524 546 576 634 694 710 752 757 812 830 841 856 901 919 946 960 964 1070 1085 1143 1171 1261 1296 1305 1388 1410 1417 1426 1450 1478 1546 1569 1578 1589 1599 1604 1606 1611 3057 3080 3145 3158 3182 3241 3356 3473 3756 3757 3807 3807 3807 3833 3834", "B3LYP-D4_atoms_Å": "Cd 0.000 0.000 0.000; O 0.474 2.394 -0.250; C -0.680 3.239 -0.262; C -0.508 4.298 -1.373; C -0.235 3.691 -2.756; O 0.655 2.769 -2.802; O -0.849 4.125 -3.753; C -0.778 3.914 1.124; C -0.725 2.869 2.239; O -1.778 2.205 2.472; O 0.379 2.673 2.826; C -1.974 2.411 -0.552; O -1.869 1.151 -0.670; O -3.044 3.043 -0.675; H 0.365 4.920 -1.113; H -1.388 4.949 -1.411; H -1.718 4.478 1.179; H 0.066 4.609 1.224; O -1.476 -1.802 -0.779; O -1.239 -0.389 2.005; O 0.694 0.037 -2.304; O 1.592 0.472 1.736; O 1.396 -1.934 0.030; H 0.809 2.412 -1.188; H -1.093 -2.247 -1.552; H -2.263 -1.349 -1.124; H -1.495 0.528 2.296; H -2.074 -0.826 1.779; H 1.618 -0.237 -2.415; H 0.657 0.965 -2.634; H 2.427 0.772 1.345; H 1.222 1.272 2.189; H 2.287 -1.722 0.351; H 1.529 -2.298 -0.860", "forms_compared_with_outer_waters": {"about": "Each is from its own search, and as DFT left it. Their free energies are by ωB97M-V and the learned potential's vibrations, and are unsure by about 10 kJ/mol. ", "forms": [{"form": "[Cd(C₆H₅O₇)(H₂O)₅]⁻", "spin": "singlet", "shape": "pentagonal bipyramidal", "donors": {"alcohol OH of C₆H₅O₇": 1, "carboxyl O (like atom 2) of C₆H₅O₇": 1, "H₂O": 5}, "the_ligands'_movable_protons_are_on": {"alcohol O, bound to the centre": 1}, "free_energy_kJ_per_mol": 0}, {"form": "[Cd(C₆H₅O₇)(H₂O)₃]⁻", "spin": "singlet", "shape": "octahedral", "donors": {"alcohol OH of C₆H₅O₇": 1, "carboxyl O (like atom 4) of C₆H₅O₇": 1, "carboxyl O (like atom 2) of C₆H₅O₇": 1, "H₂O": 3}, "the_ligands'_movable_protons_are_on": {"alcohol O, bound to the centre": 1}, "free_energy_kJ_per_mol": 3}]}, "its_clusters_with_outer_waters": [{"hydrogen_bonds_given_to_the_outer_waters": 7, "hydrogen_bonds_taken_from_them": 11, "ωB97M-V_charge_on_them_e": -0.18, "B3LYP-D4_bonds_to_the_centre_Å": {"carboxyl O (like atom 2) of C₆H₅O₇": [2.262], "alcohol OH of C₆H₅O₇": [2.564], "H₂O": [2.346, 2.397, 2.41, 2.416, 2.444]}, "ωB97M-V_chemical_potential_less_that_with_no_outer_waters_kJ_per_mol": -39.7}], "the_first_cluster's_B3LYP-D4_atoms_Å": "Cd 0.000 0.000 0.000; O 0.643 2.479 0.114; C -0.465 3.364 0.232; C -0.293 4.533 -0.766; C -0.159 4.017 -2.205; O 0.780 3.180 -2.413; O -0.965 4.408 -3.085; C -0.498 3.868 1.692; C -0.367 2.704 2.669; O -1.406 2.038 2.956; O 0.783 2.420 3.119; C -1.790 2.624 -0.112; O -1.744 1.392 -0.371; O -2.850 3.298 -0.144; H 0.633 5.067 -0.502; H -1.136 5.227 -0.679; H -1.442 4.399 1.871; H 0.340 4.562 1.833; O -1.816 -1.330 -0.952; O -1.000 -0.530 2.113; O 1.072 0.419 -2.124; O 1.932 0.299 1.410; O 1.211 -1.991 -0.276; H 0.983 2.598 -0.807; H -1.455 -2.176 -1.296; H -2.142 -0.846 -1.749; H -1.131 0.357 2.527; H -1.919 -0.833 1.904; H 2.016 0.469 -1.824; H 0.860 1.335 -2.411; H 2.127 -0.557 1.859; H 1.676 0.948 2.093; H 1.497 -2.356 0.588; H 0.730 -2.681 -0.780; O -3.988 1.622 1.923; H -3.932 2.171 1.117; H -3.122 1.800 2.354; O -3.201 2.648 -2.989; H -3.357 2.796 -2.035; H -2.438 3.237 -3.175; O -0.327 -3.333 -2.131; H -0.243 -2.710 -2.901; H -0.532 -4.207 -2.496; O -1.647 1.014 5.551; H -1.630 1.369 4.635; H -0.704 0.819 5.710; O 3.465 0.732 -0.863; H 4.116 0.017 -0.926; H 3.044 0.620 0.020; O 3.078 3.559 2.116; H 2.233 3.191 2.469; H 3.025 3.382 1.165; O 0.343 -1.815 4.155; H -0.238 -1.443 3.450; H 0.699 -1.007 4.591; O 2.201 -2.290 2.282; H 1.576 -2.238 3.056; H 3.016 -2.698 2.610; O -3.529 -1.078 1.256; H -3.763 -0.128 1.372; H -3.098 -1.150 0.377; O -2.614 -0.027 -3.256; H -3.411 -0.397 -3.664; H -2.791 0.946 -3.171; O 1.149 0.646 5.148; H 1.040 1.292 4.401; H 1.991 0.865 5.572; O -0.154 -1.286 -3.923; H -1.035 -0.863 -3.827; H 0.415 -0.723 -3.349"}], "run_times": ["a search by a learned potential (OrbMol-v2, with a cheap continuum), with single points and forces by B3LYP-D4 in C-PCM water in PySCF, 3 runs (34 to 38 atoms): 1,267 to 1,360 s each on 16 vCPUs (Intel Xeon).", "relaxation of the likeliest forms by B3LYP-D4 in C-PCM water, in PySCF, 5 runs (28 to 38 atoms): 721 to 1,964 s each on 16 vCPUs (AMD EPYC, Intel Xeon).", "a search by a learned potential (OrbMol-v2, with a cheap continuum), with single points by B3LYP-D4 in C-PCM water in PySCF (3 atoms): 18 s on 8 vCPUs (AMD EPYC).", "relaxation of the likeliest forms by B3LYP-D4 in C-PCM water, in PySCF (3 atoms): 17 s on 4 vCPUs (AMD EPYC).", "vibrations by B3LYP-D4 in C-PCM water, in PySCF (3 atoms): 5 s on 4 vCPUs (AMD EPYC).", "def2-TZVPD single points in PySCF, in four functionals in SMD water, and in ωB97M-V also in C-PCM and a vacuum (3 atoms): 11 s on 4 vCPUs (AMD EPYC).", "def2-TZVPD single points in PySCF, in four functionals in SMD water, and in ωB97M-V also in C-PCM and a vacuum, 7 runs (34 to 38 atoms): 814 to 1,688 s each on 16 vCPUs (AMD EPYC, Intel Xeon).", "def2-TZVPD single points in PySCF, in four functionals in SMD water, and in ωB97M-V also in C-PCM and a vacuum, 8 runs (25 to 32 atoms): 744 to 1,367 s each on 8 vCPUs (AMD EPYC, Intel Xeon).", "vibrations by B3LYP-D4 in C-PCM water, in PySCF, 2 runs (28 to 29 atoms): 1,457 to 2,458 s each on 16 vCPUs (AMD EPYC, Intel Xeon).", "vibrations by B3LYP-D4 in C-PCM water, in PySCF, 5 runs (31 to 35 atoms): 1,269 to 1,850 s each on 32 vCPUs (AMD EPYC, Intel Xeon).", "a search for forms with more bound waters by a learned potential (OrbMol-v2, with a cheap continuum), with single points by B3LYP-D4 in C-PCM water in PySCF (38 atoms): 116 s on 16 vCPUs (Intel Xeon).", "a search of outer waters by a learned potential (OrbMol-v2, with a cheap continuum), 5 runs (64 to 74 atoms): 921 to 2,177 s each on 32 vCPUs (AMD EPYC, Intel Xeon).", "relaxation with outer waters by B3LYP-D4 in C-PCM water, in PySCF, 5 runs (64 to 74 atoms): 1,027 to 2,171 s each on 32 vCPUs (AMD EPYC).", "def2-TZVPD single points in PySCF, in three functionals in SMD water, 4 runs (65 to 74 atoms): 1,433 to 1,856 s each on 60 vCPUs (AMD EPYC, Intel Xeon).", "vibrations with outer waters by B3LYP-D4 in C-PCM water, in PySCF, 9 runs (65 to 70 atoms): 3,287 to 4,450 s each on 32 vCPUs (AMD EPYC, Intel Xeon).", "a search by a learned potential (OrbMol-v2, with a cheap continuum), with single points by B3LYP-D4 in C-PCM water in PySCF (31 atoms): 1,103 s on 16 vCPUs (AMD EPYC).", "def2-TZVPD single points in PySCF, in three functionals in SMD water (64 atoms): 1,402 s on 32 vCPUs (AMD EPYC)."]}